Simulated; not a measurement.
{"formula": "DyRuGa3", "space_group": "Pm-3m", "property": "orbital make-up of the electronic states", "method": {"name": "r²SCAN, with Löwdin's projections of the states", "program": "our DFT code", "known_error": "In our tests on 61 crystals, our DFT code and VASP agreed within 0.05 eV on a centre and 1 point on a share nine times in ten, but another choice of orbitals often changes a share by 10 to 60% of itself, and typically moves a centre by 0.1 eV, or by 0.3 for an early metal's d and 0.7 for a metal's p."}, "notes": ["Our DFT code projects the states on free atoms' orbitals, made orthogonal by Löwdin's method, and our own script averages over energy, so counts and shares are approximate.", "A shell's centre is the mean energy of the middle 80% of its filled states, over all its element's atoms, and its marks are the means around their 10% and 90% points. Its count includes its share of the bonds, so a formally empty shell has one too.", "Energies are from the Fermi level, and states are counted down to −12 eV, or −17 for Dy 5d, Ga 4s and Ga 4p. A shell may have gaps between its marks, so its centre is a mean and needn't be a level. Weight in a distant band can pull a mark far out, and the centre too.", "Densities of states are of both spins, and are converged to about 5%, except beside narrow peaks and in dips. Those at the Fermi level are averaged over about 0.1 eV, so beside a steep edge they take in its tail.", "The rest of the states lies in shells that aren't named, such as most elements' outer s, or in no orbital, as between the atoms. Most metals' empty p shells aren't projected on, so their neighbours' counts and shares take in part of that weight.", "The d shell of Dy is wide enough to take in part of the neighbours' states, so its weight in the filled states and at the Fermi level can be too high.", "The remaining notes are on the crystal's structure and ground state.", "Dy is calculated as trivalent, with its 4f electrons held in the core, so their moment and levels are left out. Its PAW file is pslibrary's, regenerated with an added f projector that was set by agreement with VASP."], "structure": {"cell": {"a": 6.374}, "sites": [["Dy", "3c", 0, 0.5, 0.5], ["Ru", "3d", 0.5, 0, 0], ["Ga", "1b", 0.5, 0.5, 0.5], ["Ga", "8g", 0.21, 0.21, 0.21]], "relaxed_in": "r²SCAN", "starting_structure": "a calculated one from the Materials Project"}, "values": {"filled_shells": {"Dy 5d": {"electrons_per_atom": 2.4, "centre_eV": -2.73, "lower_mark_eV": -6.8, "upper_mark_eV": -0.5}, "Ru 4d": {"electrons_per_atom": 7.4, "centre_eV": -2.09, "lower_mark_eV": -4.4, "upper_mark_eV": -0.7}, "Ga 4s": {"electrons_per_atom": 1.0, "centre_eV": -6.63, "lower_mark_eV": -9.3, "upper_mark_eV": -2.8}, "Ga 4p": {"electrons_per_atom": 2.0, "centre_eV": -3.23, "lower_mark_eV": -7.6, "upper_mark_eV": -0.7}}, "states_at_the_fermi_level_per_eV_per_atom": 0.33, "mean_states_per_eV_per_atom_in_ranges_from_the_fermi_level": {"−1.5 to 0 eV": 0.66, "−0.3 to 0 eV": 0.52, "0 to 0.3 eV": 0.27, "0 to 1.5 eV": 0.34}, "shares_at_the_fermi_level_percent": {"Ru 4d": 39, "Ga 4p": 32, "Dy 5d": 20, "Ga 4s": 7, "the rest": 3}, "states_at_the_fermi_level_per_eV_per_atom_of_its_element": {"Dy 5d": 0.33, "Ru 4d": 0.64, "Ga 4s": 0.037, "Ga 4p": 0.17}}, "ground_state": {"method": "r²SCAN", "program": "our DFT code", "energy_above_hull_meV_per_atom": 3, "magnetic_order_without_4f_moments": "none"}, "notes_on_the_results": {"notes": ["Within 1.5 eV of the Fermi level the density of states, per eV and atom and averaged over about 0.1 eV, is highest (1.09) at the lower end of that range. Within 1.5 eV of the Fermi level it is lowest (0.23) at +0.90 eV."]}, "run_times": {"this_property": ["Our DFT code, r²SCAN single point with density of states (15 atoms, 6×6×6 k-mesh, 11×11×11 k-mesh for the density of states): 15 s on 16 vCPUs (AMD EPYC)."]}}